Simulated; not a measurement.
{"formula": "InSbSe2", "space_group": "R-3m", "property": "Seebeck coefficient against doping and temperature", "of": {"carriers": "electrons"}, "method": {"name": "Boltzmann equation at a constant relaxation time, on HSE06's bands with spin–orbit coupling, as our own script fitted them to its levels and r²SCAN's", "program": "The DFT code and BoltzTraP2 26.3.1", "known_error": "In our tests on five undoped semimetals at 300 K, it had the wrong sign in two, and missed the measured coefficients by 8 to 79 μV/K, while it gave another, Fe₂VAl, a false gap of about 1 eV. In later tests with the DFT code on ScAs and WSi₂, whose bands overlap by over 1 eV, it had the right signs, and missed their small coefficients by up to 7 μV/K. Our only test on a doped crystal whose bands overlap by over 0.1 eV in r²SCAN was Cu₃SbSe₄, which is really a semiconductor, and there it missed measured coefficients by up to 370 μV/K."}, "notes": ["BoltzTraP2 interpolated the bands from 732 k-points that symmetry leaves distinct, and misses further points near the edges by about 1 meV.", "Each mass is that of one parabolic band with as many electrons and the same conductivity or Seebeck coefficient. Those are of the electrons alone, and count the undoped crystal's own among them.", "The values without an axis are for grains of all orientations side by side.", "While one sign of carrier conducts, the coefficient depends on how the relaxation time changes with energy, and not on its length. The second set of values has scattering in proportion to the density of states, which in doped crystals missed measurements by more, nearly always falling short, and sometimes had the wrong sign. Among undoped semimetals it had the measured sign in CoSi, NbP, NbAs, TaAs and ScAs, but on r²SCAN's bands not in Fe₂VAl.", "Doping only moves the Fermi level in the static crystal's bands, which is crude at 10²¹ per cm³. Phonon drag and polarons are left out, and whether the crystal can be so doped or so heated isn't calculated."], "caution": "Some of these results are doubtful; see the notes after them.", "structure": {"cell": {"a": 4.182, "c": 21.112}, "sites": [["In", "3a", 0, 0, 0], ["Sb", "3b", 0, 0, 0.5], ["Se", "6c", 0, 0, 0.2445]], "relaxed_in": "r²SCAN+rVV10", "starting_structure": "a calculated one from the Alexandria database"}, "values": {"net_doping_per_cm3": [1e+18, 1e+19, 1e+20, 1e+21], "seebeck_coefficient_microvolt_per_K": {"300 K": [-4, -16, -62, -29], "600 K": [19, 7, -78, -60], "900 K": [28, 21, -44, -87]}, "seebeck_coefficient_with_scattering_by_density_of_states_microvolt_per_K": {"300 K": [28, 22, -6, -3], "600 K": [19, 19, 3, -11], "900 K": [15, 15, 7, -15]}, "seebeck_coefficient_by_axis_microvolt_per_K": {"a": {"300 K": [-22, -34, -58, -28], "600 K": [1, -10, -80, -57], "900 K": [14, 7, -52, -84]}, "c": {"300 K": [44, 34, -81, -33], "600 K": [63, 51, -73, -66], "900 K": [61, 53, -25, -93]}}, "conductivity_over_relaxation_time_1e18_per_ohm_m_s": {"300 K": [14, 15, 23, 140], "600 K": [23, 23, 28, 130], "900 K": [37, 37, 38, 130]}, "conductivity_over_relaxation_time_by_axis_1e18_per_ohm_m_s": {"a": {"300 K": [16, 16, 28, 140], "600 K": [24, 25, 31, 140], "900 K": [38, 38, 41, 130]}, "c": {"300 K": [12, 11, 13, 130], "600 K": [20, 19, 20, 120], "900 K": [34, 34, 33, 120]}}, "undoped_seebeck_coefficient_microvolt_per_K": {"300 K": -3, "600 K": 20, "900 K": 29}, "undoped_seebeck_coefficient_with_scattering_by_density_of_states_microvolt_per_K": {"300 K": 28, "600 K": 19, "900 K": 15}, "undoped_seebeck_coefficient_by_axis_microvolt_per_K": {"a": {"300 K": -21, "600 K": 3, "900 K": 14}, "c": {"300 K": 46, "600 K": 65, "900 K": 61}}, "undoped_conductivity_over_relaxation_time_1e18_per_ohm_m_s": {"300 K": 14, "600 K": 23, "900 K": 37}, "undoped_conductivity_over_relaxation_time_by_axis_1e18_per_ohm_m_s": {"a": {"300 K": 16, "600 K": 24, "900 K": 38}, "c": {"300 K": 12, "600 K": 20, "900 K": 34}}, "undoped_carriers_of_each_sign_per_cm3": {"300 K": 2.2e+19, "600 K": 4.5e+19, "900 K": 8.9e+19}, "fermi_level_above_the_conduction_band_bottom_eV": {"300 K": [0.02, 0.03, 0.11, 0.36], "600 K": [0.01, 0.02, 0.09, 0.35], "900 K": [0.01, 0.02, 0.07, 0.33]}, "conductivity_mass_in_electron_masses": {"300 K": [0.12, 0.12, 0.14, 0.21], "600 K": [0.14, 0.14, 0.15, 0.21], "900 K": [0.16, 0.16, 0.17, 0.23]}, "seebeck_mass_in_electron_masses": {"300 K": [0.58, 0.57, 0.66, 0.98], "600 K": [0.7, 0.71, 0.77, 1.0], "900 K": [0.83, 0.84, 0.87, 1.1]}, "highest_power_factor_over_relaxation_time_1e10_W_per_m_K2_s": {"300 K": 20, "600 K": 54, "900 K": 95}, "doping_at_that_power_factor_per_cm3": {"300 K": 3e+20, "600 K": 5e+20, "900 K": 9e+20}, "seebeck_coefficient_at_that_power_factor_microvolt_per_K": {"300 K": -62, "600 K": -86, "900 K": -91}, "with_a_coefficient_of_at_least_100_microvolt_per_K": {"highest_power_factor_over_relaxation_time_1e10_W_per_m_K2_s": {"600 K": 46, "900 K": 93}, "doping_at_that_power_factor_per_cm3": {"600 K": 3e+20, "900 K": 7e+20}, "seebeck_coefficient_at_that_power_factor_microvolt_per_K": {"600 K": -100, "900 K": -100}}, "overlap_of_these_bands_eV": 0.14}, "ground_state": {"method": "r²SCAN+rVV10", "program": "dft", "energy_above_hull_meV_per_atom": 162, "magnetic_order": "none"}, "notes_on_the_results": {"notes": ["The bands are r²SCAN's, corrected by a fit to HSE06's own levels at 55 k-points. Near the edges the fit misses a point that is left out of it by about 2 meV, on average.", "The bands have an overlap of 0.14 eV, against an overlap of 0.16 eV in r²SCAN with spin–orbit coupling. A narrow gap or an overlap can change much with the method, and these results with it.", "Within 0.3 eV of their bottom, the conduction bands have minima at a point near k = (0.05, 0.04, 0.06) (one valley) and at a point near k = (0, 0.44, 1.25) (6 valleys, 0.12 eV higher). Here k is in the reciprocal axes of the conventional cell. Valleys with a barrier of under 15 meV between them count as one.", "If the real crystal has a gap, even HSE06 may leave it too narrow or closed, since the structure was relaxed without one, which can move the bonds that set it.", "The undoped crystal's own electrons and holes change the coefficient by 10 μV/K or more up to 10²⁰ per cm³ at 300 K, up to 10²⁰ at 600 K and up to 10²⁰ at 900 K, and the second set's often at heavier doping and lower temperature too. Those values, of which some even have their sign reversed, hang on the overlap, and on giving electrons and holes the same relaxation time.", "The undoped values hang on the overlap, and the coefficient above all on the assumption that electrons and holes have the same relaxation time. At 300 K the two sets disagree even in its sign, so the bands alone don't settle it.", "The highest power factor is sought among the dopings of 10¹⁷ to 10²¹ per cm³ that give the coefficient the carriers' own sign, and leave the Fermi level within 0.5 eV of the overlap. At 300, 600 and 900 K its coefficient is under 100 μV/K in size, so the carriers' own conduction of heat would leave a poor thermoelectric."]}, "run_times": {"this_property": ["r²SCAN single point, 3 runs (4 atoms): from 2 s (108 k-points) to 10 s (2,048 k-points) on 4 vCPUs, summing to 16 s.", "r²SCAN single point with band energies, 3 runs (4 atoms, 500 k-points): from 7 s (bands at 213 k-points) to 9 s (bands at 33 k-points) on 4 vCPUs (AMD EPYC), summing to 25 s.", "r²SCAN single point with band energies (4 atoms, 500 k-points, bands at 666 k-points): 7 s on 16 vCPUs (AMD EPYC).", "r²SCAN+SOC single point with band energies, 7 runs (4 atoms, 500 k-points): from 7 s (bands at 48 k-points) to 18 s (bands at 206 k-points) on 16 vCPUs (AMD EPYC), summing to 85 s.", "r²SCAN+SOC single point with band energies (4 atoms, 500 k-points, bands at 10 k-points): 18 s on 4 vCPUs (AMD EPYC).", "Gaussian-process model of a hybrid's correction to the bands, 3 runs: 2 s each on 4 vCPUs (Intel Xeon), summing to 6 s.", "HSE06+SOC single point with band energies, 2 runs (4 atoms, 64 k-points, light settings): 40 s (bands at 20 k-points) and 60 s (bands at 25 k-points) on 16 vCPUs (AMD EPYC).", "BoltzTraP2, band interpolation and Boltzmann transport (4 atoms, 4 bands, 732 irreducible k-points): 27 s on 4 vCPUs (Intel Xeon).", "BoltzTraP2, band interpolation and search for valleys (4 atoms, 4 bands, 732 irreducible k-points): 26 s on 4 vCPUs (Intel Xeon).", "Together these used 59 vCPU-minutes."]}}